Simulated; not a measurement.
{"formula": "CaZnBi2", "space_group": "I4/mmm", "property": "orbital make-up of the electronic states", "method": {"name": "r²SCAN+rVV10, with Löwdin's projections of the states", "program": "our DFT code", "known_error": "In our tests on 61 crystals, our DFT code and VASP agreed within 0.05 eV on a centre and 1 point on a share nine times in ten, but another choice of orbitals often changes a share by 10 to 60% of itself, and typically moves a centre by 0.1 eV, or by 0.3 for an early metal's d and 0.7 for a metal's p."}, "notes": ["Our DFT code projects the states on free atoms' orbitals, made orthogonal by Löwdin's method, and our own script averages over energy, so counts and shares are approximate.", "A shell's centre is the mean energy of the middle 80% of its filled states, over all its element's atoms, and its marks are the means around their 10% and 90% points. Its count includes its share of the bonds, so a formally empty shell has one too.", "In our tests against measurement (in arXiv:1505.05245 and arXiv:2007.11150), r²SCAN put the d states of Zn and Cd 1.6 to 3.2 eV too high.", "Energies are from the Fermi level, and states are counted down to −17 eV. A shell may have gaps between its marks, so its centre is a mean and needn't be a level. Weight in a distant band can pull a mark far out, and the centre too.", "Densities of states are of both spins, and are converged to about 5%, except beside narrow peaks and in dips. Those at the Fermi level are averaged over about 0.1 eV, so beside a steep edge they take in its tail.", "The rest of the states lies in shells that aren't named, such as most elements' outer s, or in no orbital, as between the atoms. Most metals' empty p shells aren't projected on, so their neighbours' counts and shares take in part of that weight.", "The empty d shell of Ca is projected on for the shares, and not for the counts.", "The d shell of Ca is wide enough to take in part of the neighbours' states, so its weight at the Fermi level can be too high.", "These states are calculated without spin–orbit coupling, which would split Bi 6p."], "structure": {"cell": {"a": 4.47, "c": 21.702}, "sites": [["Ca", "4e", 0, 0, 0.1191], ["Zn", "4d", 0, 0.5, 0.25], ["Bi", "4c", 0, 0.5, 0], ["Bi", "4e", 0, 0, 0.3322]], "relaxed_in": "r²SCAN+rVV10", "starting_structure": "a calculated one, made by putting other elements into a structure from the Materials Project or the Crystallography Open Database and relaxing it with the learned potential PET-OMat"}, "values": {"filled_shells": {"Zn 3d": {"electrons_per_atom": 10.0, "centre_eV": -7.84, "lower_mark_eV": -8.0, "upper_mark_eV": -7.7}, "Bi 6s": {"electrons_per_atom": 1.9, "centre_eV": -11.08, "lower_mark_eV": -12.3, "upper_mark_eV": -6.8}, "Bi 6p": {"electrons_per_atom": 4.1, "centre_eV": -2.66, "lower_mark_eV": -5.7, "upper_mark_eV": -0.8}}, "states_at_the_fermi_level_per_eV_per_atom": 0.17, "mean_states_per_eV_per_atom_in_ranges_from_the_fermi_level": {"−1.5 to 0 eV": 0.43, "−0.3 to 0 eV": 0.19, "0 to 0.3 eV": 0.15, "0 to 1.5 eV": 0.29}, "shares_at_the_fermi_level_percent": {"Bi 6p": 64, "Ca 3d": 22, "Bi 6s": 3, "the rest": 11}, "states_at_the_fermi_level_per_eV_per_atom_of_its_element": {"Ca 3d": 0.15, "Zn 3d": 0.002, "Bi 6s": 0.01, "Bi 6p": 0.21}}, "ground_state": {"method": "r²SCAN+rVV10", "program": "our DFT code", "energy_above_hull_meV_per_atom": 44, "magnetic_order": "none"}, "notes_on_the_results": {"notes": ["Within 1.5 eV of the Fermi level the density of states, per eV and atom and averaged over about 0.1 eV, is highest (0.75) at the lower end of that range. Within 1.5 eV of the Fermi level it is lowest (0.11) at +0.05 eV."]}, "run_times": {"this_property": ["Our DFT code, r²SCAN+rVV10 single point with density of states, 2 runs (8 atoms, 8×8×8 k-mesh, 15×15×15 k-mesh for the density of states): 25 to 26 s each on 16 vCPUs (AMD EPYC).", "Of these, the runs added for the analysis of the shells (methods run: r²SCAN+rVV10) used 6.9 vCPU-minutes.", "Of these, the runs added for the analysis of the Fermi level (methods run: r²SCAN+rVV10) used 6.7 vCPU-minutes.", "A calculation may also rest on runs that weren't added for it."]}}